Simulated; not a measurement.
{"material": "amorphous Ge₃₄Sb₃₁Te₃₅", "family": "selector and phase-change alloys", "design": {"base": "Sb", "second": "Te", "second_percent": 35, "third": "Ge", "third_percent": 34, "fourth": null, "fourth_percent": 0}, "nominal_atomic_percent": {"Ge": 34.0, "Sb": 31.0, "Te": 35.0}, "method": "One cell of this glass, which learned potentials quenched from the melt and DFT then relaxed. One cell's values scatter about the glass's. The melts were cooled under a load, which was chosen to bring six trial glasses near their measured densities. So fast a quench leaves more disorder than a real glass has, and the composition may really crystallise or unmix. VASP then calculated the cells in r²SCAN+rVV10 at one k-point, without spin. A cell counts as relaxed if no force is over 0.15 eV/Å. A learned potential proposes how the ions follow a strain or a field, and directions in which it slides are pinned. That can leave one cell's modulus a fifth too high. The moduli are Voigt's averages, an upper bound. Neighbours are counted within 0.4 Å of the sum of their covalent radii but not across four-membered rings, and their means are over the atoms. The mean bond length averages each kind of bond's median. The formation energy is from the elements' crystals and molecules, whose runs had their own cutoff and k-meshes, with no correction. The electrons' responses are plain r²SCAN's. The spectrum is of independent electrons on a finer mesh, with the empty bands raised by HSE06's shift. Tauc's line is fitted where α is 100,000 to 400,000 per cm. The index is at 1550 nm, from that spectrum alone. The index leaves out the defects' absorption, below the Tauc gap or under 0.25 eV in r²SCAN. A nearly gapless cell's index can be a fifth from the others'.", "check_against_measurements": {"summary": "Against measurements on chalcogenide films and glasses, this method's mean error, and its root-mean-square error in a change, were: density 3% low and 4% (32 cases, and 1 with no value); Young's modulus 14% low and 20% (32 cases); index 7% high and 11% (18 cases); dielectric constant κ 4% high and 24% (8 cases, and 2 with no value); Tauc gap 22% low and 29% (27 cases). Over amorphous materials of all sorts, they were 1% high and 2% for 50 bond lengths, and 1% high and 13% for 53 coordination numbers. Between like materials the Tauc gap did no better than predicting no change. There were too few cases to judge dielectric constant κ. No formation energy or thermal conductivity was compared.", "properties": {"density": {"bar": "met", "least_change_taken_as_resolved": "10%"}, "Young's modulus": {"bar": "missed, with an error in a change of 20%, against a bar of 13% and 44% for predicting no change", "least_change_taken_as_resolved": "22%"}, "refractive index": {"bar": "missed, with an error in a change of 11%, against a bar of 3.5% and 22% for predicting no change", "least_change_taken_as_resolved": "13%"}, "mean bond length": {"bar": "missed, with an error in a change of 2.7% among films, against a bar of 2% and 22% for predicting no change", "least_change_taken_as_resolved": "4%"}, "mean coordination number": {"bar": "missed, with an error in a change of 13% (15% among films), against a bar of 10% and 69% for predicting no change", "least_change_taken_as_resolved": "17%"}}, "failed": {"Tauc gap, between like materials": "an error in a change of 29%, against a bar of 9% and 24% for predicting no change"}}, "doubts": ["Its gap in r²SCAN is under 0.25 eV on the spectrum's finer mesh, and defect levels often inflate such a cell's ε∞, which here is 23.8."], "atoms_in_the_cell": {"Ge": 35, "Sb": 32, "Te": 36}, "density_g_per_cm3": 5.69, "youngs_modulus_gpa": 34.328, "mean_coordination": 3.068, "mean_bond_length_angstrom": 2.722, "formation_energy_ev_per_atom": 0.085, "refractive_index": 5.239, "tauc_gap_ev": 0.301, "bulk_modulus_gpa": 22.536, "shear_modulus_gpa": 13.774, "electronic_dielectric_constant": 23.847, "hse06_gap_between_levels_at_gamma_ev": 0.613, "failures": [], "structure_from_the_learned_potential": {"cubic_cell_side_angstrom": 14.621, "positions_angstrom": {"Ge": [[7.165, 4.469, 4.15], [12.517, 11.703, 6.986], [1.375, 12.71, 4.496], [1.492, 11.202, 6.44], [8.849, 14.564, 5.613], [12.828, 3.212, 14.232], [14.399, 1.234, 10.792], [6.533, 5.571, 10.124], [10.2, 12.208, 1.524], [13.58, 1.063, 13.16], [7.967, 0.497, 3.33], [2.01, 0.111, 11.276], [8.791, 12.542, 14.136], [13.994, 7.196, 10.534], [13.98, 14.084, 4.365], [8.719, 12.097, 5.83], [4.871, 6.337, 7.061], [0.211, 6.217, 14.542], [3.186, 9.526, 5.796], [12.606, 9.458, 13.193], [6.883, 7.876, 1.654], [1.356, 8.588, 11.3], [13.474, 0.521, 2.159], [10.494, 8.632, 11.97], [11.37, 0.05, 13.395], [10.899, 1.108, 6.554], [7.372, 10.654, 13.533], [5.106, 12.39, 4.62], [12.912, 3.83, 8.018], [1.676, 2.816, 14.081], [13.349, 0.473, 6.504], [11.223, 14.495, 1.284], [5.176, 1.947, 1.08], [2.066, 10.866, 10.434], [1.38, 12.406, 8.572]], "Sb": [[6.711, 8.723, 4.164], [13.079, 8.802, 2.673], [8.468, 12.709, 10.311], [7.643, 6.369, 7.84], [0.248, 5.519, 8.683], [8.911, 10.727, 3.503], [7.962, 5.4, 1.627], [13.507, 13.554, 8.722], [10.054, 1.893, 2.477], [9.494, 1.713, 12.548], [10.15, 3.522, 0.024], [4.011, 7.95, 11.911], [7.289, 3.642, 6.966], [11.877, 2.77, 10.269], [11.417, 5.061, 3.256], [6.305, 12.146, 7.029], [6.6, 12.938, 2.437], [7.522, 0.275, 14.07], [13.345, 5.247, 12.366], [11.939, 8.68, 9.668], [3.894, 5.759, 1.188], [1.271, 5.412, 4.387], [4.738, 10.432, 10.572], [4.876, 11.658, 13.213], [6.152, 13.875, 11.786], [0.778, 3.782, 10.975], [3.837, 2.905, 9.533], [10.631, 12.373, 12.264], [7.083, 6.701, 12.48], [11.015, 9.146, 4.676], [4.101, 10.164, 3.393], [9.935, 6.009, 12.315]], "Te": [[13.744, 3.168, 2.148], [6.901, 0.337, 7.286], [8.127, 9.876, 11.059], [3.904, 5.929, 9.748], [6.39, 4.383, 14.032], [2.809, 2.98, 1.934], [2.09, 7.222, 6.491], [13.3, 10.815, 10.93], [6.642, 2.923, 10.08], [0.549, 14.494, 0.313], [11.891, 6.859, 1.017], [2.589, 5.352, 13.345], [8.851, 8.987, 0.332], [13.257, 6.44, 4.947], [3.694, 1.587, 12.692], [4.31, 14.022, 1.215], [14.088, 9.609, 6.801], [0.66, 8.849, 13.858], [3.348, 14.293, 5.019], [12.039, 12.388, 4.446], [10.054, 5.108, 9.651], [9.361, 6.841, 4.394], [3.246, 14.23, 8.997], [5.916, 2.079, 3.722], [4.363, 3.477, 6.743], [10.812, 3.715, 6.296], [12.498, 11.084, 0.742], [1.777, 7.312, 2.418], [1.636, 12.41, 12.501], [0.214, 2.545, 6.74], [10.117, 10.982, 7.744], [4.68, 8.554, 0.352], [1.548, 11.333, 2.359], [10.284, 0.767, 9.078], [5.148, 9.182, 7.435], [5.097, 6.161, 4.279]]}}, "structure_relaxed_by_dft": {"cubic_cell_side_angstrom": 14.766, "positions_angstrom": {"Ge": [[7.369, 4.388, 4.028], [12.558, 11.722, 7.046], [1.341, 12.751, 4.603], [1.414, 11.234, 6.523], [8.848, 14.537, 5.782], [14.271, 3.395, 14.761], [14.425, 1.239, 11.041], [6.576, 5.747, 10.081], [10.348, 12.294, 1.477], [13.816, 1.267, 13.518], [7.946, 0.364, 3.512], [1.894, 0.072, 11.405], [9.13, 12.797, 14.151], [14.332, 7.148, 10.566], [14.07, 14.084, 4.538], [8.833, 12.054, 5.727], [4.784, 6.364, 7.079], [14.682, 6.039, 14.68], [3.116, 9.546, 5.858], [12.629, 9.71, 13.174], [6.55, 7.889, 1.204], [1.349, 8.776, 11.47], [13.63, 0.288, 2.314], [10.743, 8.493, 11.963], [11.506, 0.504, 13.792], [10.901, 1.074, 6.683], [7.675, 10.938, 13.486], [5.147, 12.362, 4.606], [13.042, 3.83, 8.207], [1.992, 3.101, 14.285], [13.384, 0.433, 6.623], [11.354, 14.608, 1.458], [5.402, 1.896, 1.091], [2.062, 11.024, 10.523], [1.304, 12.523, 8.637]], "Sb": [[6.584, 8.653, 3.877], [13.224, 8.833, 2.764], [9.019, 13.267, 10.309], [7.556, 6.429, 7.696], [0.428, 5.393, 8.75], [8.907, 10.727, 3.277], [8.007, 5.266, 1.409], [13.538, 13.59, 8.775], [10.151, 1.694, 2.882], [9.525, 2.127, 13.13], [10.245, 3.543, 0.722], [4.077, 8.328, 12.074], [7.359, 3.631, 7.085], [11.971, 3.024, 10.583], [11.66, 5.009, 3.398], [6.415, 12.053, 6.967], [6.543, 13.079, 2.381], [7.664, 0.295, 14.286], [13.455, 5.296, 12.318], [12.176, 8.453, 9.65], [4.031, 6.019, 1.044], [1.29, 5.467, 4.302], [4.793, 10.755, 10.656], [5.249, 12.118, 13.161], [6.595, 14.312, 11.739], [0.849, 3.727, 11.091], [3.86, 3.071, 9.542], [11.061, 13.035, 12.395], [7.074, 6.804, 12.533], [10.984, 9.172, 4.576], [4.012, 10.171, 3.405], [9.884, 6.074, 12.625]], "Te": [[14.093, 2.857, 2.592], [6.938, 0.062, 7.53], [8.683, 10.096, 11.181], [3.903, 5.959, 9.827], [6.364, 4.357, 13.959], [3.154, 3.341, 1.926], [1.993, 7.218, 6.48], [13.238, 10.819, 10.833], [6.704, 3.081, 10.133], [0.422, 14.381, 0.372], [12.078, 6.811, 1.128], [2.536, 5.548, 13.4], [8.794, 9.11, 0.283], [13.46, 6.548, 4.952], [3.646, 1.566, 12.804], [4.192, 14.278, 1.379], [14.13, 9.628, 6.852], [0.319, 9.004, 13.913], [3.401, 14.226, 5.242], [12.123, 12.378, 4.523], [10.159, 5.243, 9.939], [9.536, 6.733, 4.339], [3.13, 14.377, 9.104], [5.961, 2.049, 3.771], [4.44, 3.371, 6.738], [10.953, 3.729, 6.466], [12.614, 11.127, 0.702], [1.797, 7.389, 2.346], [1.524, 12.51, 12.609], [0.129, 2.507, 6.853], [10.151, 10.962, 7.728], [4.292, 9.284, 0.054], [1.374, 11.536, 2.383], [10.107, 1.098, 9.245], [4.928, 9.108, 7.647], [5.251, 6.069, 4.205]]}}, "run_times": ["melt and quench on a learned NEP in LAMMPS, and an anneal on PET-MAD-S 1.6, 6 runs (97 to 103 atoms): 1,307 to 1,435 s each on 4 vCPUs (AMD EPYC).", "r²SCAN+rVV10 relaxation in VASP, 6 runs (97 to 103 atoms): 510 to 1,214 s each on 16 vCPUs (AMD EPYC, Intel Xeon).", "r²SCAN response to a field in VASP, with no result, 3 runs: 50 to 110 s each on 16 vCPUs (AMD EPYC, Intel Xeon).", "r²SCAN+rVV10 elastic constants in VASP, 6 runs (97 to 103 atoms): 642 to 2,006 s each on 16 vCPUs (AMD EPYC, Intel Xeon).", "HSE06 levels in VASP, 4 runs (97 to 103 atoms): 181 to 300 s each on 16 vCPUs (AMD EPYC, Intel Xeon).", "r²SCAN optical spectrum in VASP, 4 runs (97 to 103 atoms): 396 to 591 s each on 16 vCPUs (AMD EPYC, Intel Xeon).", "r²SCAN response to a field in VASP (103 atoms): 4,363 s on 16 vCPUs (AMD EPYC).", "r²SCAN+rVV10 force constants in VASP (103 atoms): 591 s on 16 vCPUs (AMD EPYC)."]}